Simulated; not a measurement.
{"formula": "Cd5TeS4", "space_group": "I-4m2", "property": "point defect", "of": {"defect": "S on Te's site"}, "method": {"name": "r²SCAN+rVV10 supercell at one k-point, searched from several starting structures in PBEsol, corrected for its size, and set against HSE06's band edges", "program": "VASP 6.6.1, with our DFT code for the band edges and the permittivity, and pydefect 0.10.1 for the correction"}, "notes": ["Charges from +2 to −2 were calculated, in a supercell of 50 atoms whose images lie 9.5 Å apart. There, at one mean-value k-point, away from Γ, VASP relaxed 16 defect structures with PBEsol, and then, with r²SCAN+rVV10, the best at each charge that the defect held. A relaxation stops, often at its first step in the second functional, once it is predicted to gain under 4 meV more in the first or 8 meV in the second, and that gain is counted. One that runs out of steps may have up to 50 meV left. The size correction (after Kumagai and Oba) uses a static permittivity of 9.4 to 9.6 by axis.", "The remaining notes are on the crystal's structure and ground state.", "Without spin–orbit coupling, a narrow gap in r²SCAN+rVV10 of a compound of Sb, Te, Hg or Tl can be too wide as well as too narrow.", "With spin–orbit coupling a gap in r²SCAN+rVV10 is usually too narrow, so it needn't be nearer the real one than the gap without."], "caution": "Some of these results are doubtful; see the notes after them.", "values": {"host_band_gap_eV": 1.38, "stable_charges": [0], "transition_levels": [], "formation_energy_with_fermi_level_at_valence_band_top_eV": {"+1": 0.31, "0": -0.18}, "formation_energy_with_fermi_level_in_mid_gap_eV": -0.18, "growth_for_these_energies": {"favours_the_defect": "most", "chemical_potentials_from_elements_at_0_K_eV": {"S": -0.54, "Te": 0.0}, "in_equilibrium_with": ["the phases into which the crystal would decompose, in its place", "solid CdS from the Materials Project", "solid CdTe from the Materials Project"]}}, "structure": {"cell": {"a": 4.256, "c": 29.538}, "sites": [["Cd", "2a", 0, 0, 0], ["Cd", "4e", 0, 0, 0.1896], ["Cd", "4e", 0, 0, 0.4056], ["Te", "2c", 0, 0.5, 0.25], ["S", "4f", 0, 0.5, 0.0472], ["S", "4f", 0, 0.5, 0.6418]], "relaxed_in": "r²SCAN+rVV10", "starting_structure": "a calculated one from the Materials Project"}, "ground_state": {"method": "r²SCAN+rVV10", "program": "our DFT code", "energy_above_hull_meV_per_atom": 23, "magnetic_order": "none"}, "notes_on_the_results": {"notes": ["Its formation energy is below zero at every Fermi level, so either the crystal takes up this defect in bulk, or a competing phase that would limit it isn't listed.", "Aligned by the mean electrostatic potential, HSE06's valence-band top lies 0.24 eV below r²SCAN+rVV10's, and its conduction-band bottom 0.24 eV above r²SCAN+rVV10's, whose gap is 0.89 eV with the supercell's settings. These values leave out spin–orbit coupling, which narrows the ground state's gap by 0.15 eV. Unless it is said below, a deep level stays put while those edges move, so its depth changes by that edge's shift.", "The defect is neutral at every Fermi level, with no level in the gap. No positive state was found to be stable in the gap (though the crossing (+1/0) lies only 0.49 eV inside the valence band).", "At a charge of 0, it has 4 Cd at 2.56 Å, where Te had 4 Cd at 2.78 Å.", "These energies put the crystal 23 meV per atom above its competing phases of other formulas, which is within the functional's error, so it is taken as level with them, which narrows the chemical potentials' range or fixes them.", "With the Fermi level at the valence-band top, the formation energy is 1.62 eV at a charge of +2. By these runs that charge is never stable, and in a larger cell the defect may not keep it.", "At a charge of +1, where it isn't stable, the last carriers may be the band's own, which only so small a cell holds near the defect. An electron that might trap itself beside it wasn't sought. Only the nearest neighbours are listed, so longer bonds may be left out.", "The remaining notes are on the crystal's structure and ground state.", "Learned potentials relaxed some other structures of this formula and put them higher, and DFT didn't calculate them, so one may still be lower."], "on_the_method": {"known_error": "This sort of defect wasn't checked systematically, but donors' levels deeper than 0.1 eV were 0.4 eV from measured ones on average, and anion vacancies' 0.6 eV; formation energies were 0.5 eV off for Schottky and Frenkel pairs, nearly all in halides, and a like calculation of neutral oxygen vacancies was 0.8 eV off."}}, "run_times": {"this_property": ["Our DFT code, r²SCAN single point, 2 runs (10 atoms): 16 s (49 k-points) and 19 s (144 k-points) on 4 vCPUs.", "Our DFT code, r²SCAN single point with band energies, 2 runs (10 atoms, 100 k-points): 25 s (bands at 16 k-points) and 37 s (bands at 75 k-points) on 4 vCPUs (AMD EPYC).", "Our DFT code, HSE06 single point with band energies (10 atoms, 81 k-points, bands at 1 k-point): 1.8 min on 16 vCPUs (Intel Xeon).", "Our DFT code, r²SCAN single point with band energies (10 atoms, 81 k-points, bands at 4 k-points): 7 s on 4 vCPUs (AMD EPYC 9R45).", "Our DFT code, r²SCAN DFPT Γ-point phonons, permittivity and Born charges with their ground state (10 atoms, 100 k-points, 675-point k-mesh for the density and further k-points of its own for the field's response): 9 s on one H100 GPU.", "pydefect, finite-size charge corrections, 14 runs: 2 to 4 s each on 4 vCPUs (AMD EPYC), summing to 31 s.", "Its runs, timed or not, include those on the perfect crystal, and any on an element, but not those behind its hull of competing phases."]}}